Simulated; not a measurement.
{"formula": "SrLaPdAu", "space_group": "Amm2", "property": "electric field gradients and quadrupole couplings", "method": {"name": "r²SCAN", "program": "our DFT code", "known_error": "These runs use's own PAW data, which differ from the ground state's."}, "notes": ["The gradients are for atoms at rest. Vzz is the tensor's principal value of largest size. A coupling is the size of eQVzz/h, for the isotope's tabulated quadrupole moment Q (Stone, IAEA, INDC(NDS)-0833, 2021).", "Spin–orbit coupling is left out, which can move the gradients at and beside Au. In our tests it moved some heavy elements' by next to nothing, and Bi's in Bi₂Se₃ by over half."], "caution": "Some of these results are doubtful; see the notes after them.", "structure": {"cell": {"a": 4.611, "b": 4.116, "c": 11.518}, "sites": [["Sr", "2a", 0, 0, 0], ["La", "2b", 0.5, 0, 0.2735], ["Pd", "2a", 0, 0, 0.7262], ["Au", "2b", 0.5, 0, 0.5621]], "relaxed_in": "r²SCAN", "starting_structure": "a calculated one from the Alexandria database"}, "values": {"sites": {"Sr": {"Vzz_1e21_V_per_m2": -2.17, "asymmetry": 0.06, "isotope": "87Sr", "quadrupole_coupling_size_MHz": 16.0, "highest_NQR_line_MHz": 2.67}, "La": {"Vzz_1e21_V_per_m2": -3.17, "asymmetry": 0.74, "isotope": "139La", "quadrupole_coupling_size_MHz": 15.8, "highest_NQR_line_MHz": 3.19}, "Pd": {"Vzz_1e21_V_per_m2": 6.36, "asymmetry": 0.29, "isotope": "105Pd", "quadrupole_coupling_size_MHz": 101, "highest_NQR_line_MHz": 29.9}, "Au": {"Vzz_1e21_V_per_m2": 10.9, "asymmetry": 0.0, "Vzz_axis": "along b", "isotope": "197Au", "quadrupole_coupling_size_MHz": 145, "highest_NQR_line_MHz": 72.3}}}, "ground_state": {"method": "r²SCAN", "program": "our DFT code", "energy_above_hull_meV_per_atom": 43, "magnetic_order": "none"}, "notes_on_the_results": {"notes": ["By Löwdin's projections in our DFT code, Au's d orbitals hold 9.64 electrons, and dxy + dx²−y² − (dxz + dyz)/2 − dz² is −0.01, with z along the axis of Vzz. These counts move charge from anions to cations, so they compare only between sites with like neighbours, and to about 0.03 electron. A positive imbalance makes Vzz more positive, but uneven p orbitals, which aren't counted, often outweigh it.", "The gradient at Pd is what is left of large parts that cancel. In our repeats of gradients over 0.3 × 10²¹ V/m² that passed our other checks, our DFT code's and VASP's sizes differed by over a quarter at 3 of 36 sites of Pd.", "The gradient at Au is less sure than the known error says. Those of linear gold(I) were 11 to 38% too small, and those of square-planar gold(III) up to 1.9 mm/s off, most of all where the measured one is near zero.", "At Sr, La and Pd, a coarser mesh of k-points may change the gradient by up to a quarter, or by 0.04 × 10²¹ V/m² where it is small."]}, "run_times": {"this_property": ["Our DFT code, r²SCAN single point with electric field gradients (4 atoms, 9,438 k-points): 97 s on 16 vCPUs (Intel Xeon).", "Our DFT code, r²SCAN single point with electric field gradients on a coarser k-mesh as a check (4 atoms, 3,600 k-points): 95 s on 4 vCPUs (Intel Xeon).", "Our DFT code, r²SCAN single point (4 atoms, 1,920 k-points): 74 s on 4 vCPUs (AMD EPYC).", "Together these used 37 vCPU-minutes."]}}